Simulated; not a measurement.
{"material": "amorphous In₃₇Zn₃₇Mg₂₆ oxide", "family": "amorphous oxide semiconductors", "design": {"base": "In", "second": "Mg", "second_percent": 26, "third": "Zn", "third_percent": 37, "fourth": null, "fourth_percent": 0}, "nominal_atomic_percent": {"In": 16.93, "Mg": 11.9, "O": 54.23, "Zn": 16.93}, "method": "One cell of this glass, which learned potentials quenched from the melt and DFT then relaxed. One cell's values scatter about the glass's. Springs kept the hot anions from pairing. So fast a quench leaves more disorder than a real glass has, and the composition may really crystallise or unmix. VASP then calculated the cells in r²SCAN+rVV10 at one k-point, without spin. A cell counts as relaxed if no force is over 0.15 eV/Å. A learned potential proposes how the ions follow a strain or a field, and directions in which it slides are pinned. That can leave one cell's modulus a fifth too high. The moduli are Voigt's averages, an upper bound. Neighbours are counted within 1.32 times the cation's usual distance to its three nearest anions, and their means are over the cations. The mean bond length averages each kind of bond's median. The formation energy is from the elements' crystals and molecules, whose runs had their own cutoff and k-meshes, with no correction. The electrons' responses are plain r²SCAN's. ε∞ is from our DFT code, by perturbation theory on a 3×3×3 mesh, with the cells as VASP had relaxed them. The ions' part of κ is VASP's, with Born charges from a finite field at one k-point. The spectrum is VASP's, of independent electrons on a 3×3×3 mesh, with the empty bands raised by HSE06's shift. Tauc's line is fitted where α is 30,000 to 200,000 per cm, and no gap is given where it ends well below the cells' lowest transitions. The index is at 633 nm, from our DFT code's ε∞, with that spectrum's dispersion.", "check_against_measurements": {"summary": "Against measurements on dense films and bulk glasses of oxides and oxynitrides, this method's mean error, and its root-mean-square error in a change, were: density 1% low and 5% (45 cases); Young's modulus 18% low and 21% (29 cases); index 1% high and 3% (34 cases); dielectric constant κ 3% low and 37% (76 cases); Tauc gap 13% low and 23% (31 cases, and 1 with no value). Over amorphous materials of all sorts, they were 1% high and 2% for 50 bond lengths, and 1% high and 13% for 53 coordination numbers. No formation energy or thermal conductivity was compared. Those cases had ε∞ from VASP's finite field at one k-point, so the index and κ with our DFT code's ε∞ haven't been compared with measurements.", "properties": {"density": {"bar": "met", "least_change_taken_as_resolved": "12%"}, "Young's modulus": {"bar": "missed, with an error in a change of 21% (23% among films), against a bar of 11% and 64% for predicting no change", "least_change_taken_as_resolved": "26%"}, "refractive index": {"bar": "missed, with an error in a change of 4.1% among films, against a bar of 3.5% and 19% for predicting no change", "least_change_taken_as_resolved": "7%"}, "dielectric constant κ": {"bar": "missed, with an error in a change of 37% (45% among films), against a bar of 15% and 90% for predicting no change", "least_change_taken_as_resolved": "57%"}, "mean bond length": {"bar": "missed, with an error in a change of 2.7% among films, against a bar of 2% and 22% for predicting no change", "least_change_taken_as_resolved": "4%"}, "mean coordination number": {"bar": "missed, with an error in a change of 13% (15% among films), against a bar of 10% and 69% for predicting no change", "least_change_taken_as_resolved": "17%"}}}, "atoms_in_the_cell": {"In": 16, "Mg": 12, "O": 53, "Zn": 17}, "density_g_per_cm3": 5.406, "youngs_modulus_gpa": 85.876, "mean_coordination": 4.733, "mean_bond_length_angstrom": 2.058, "formation_energy_ev_per_atom": -1.913, "static_dielectric_constant": 12.968, "refractive_index": 2.063, "bulk_modulus_gpa": 84.372, "shear_modulus_gpa": 32.275, "electronic_dielectric_constant": 4.009, "hse06_gap_between_levels_at_gamma_ev": 2.174, "failures": [], "structure_from_the_learned_potential": {"cubic_cell_side_angstrom": 10.817, "positions_angstrom": {"In": [[4.251, 5.266, 7.939], [4.714, 0.542, 8.517], [0.345, 5.071, 8.315], [1.816, 8.237, 9.067], [6.479, 9.072, 6.086], [7.35, 6.677, 8.113], [5.737, 6.204, 0.931], [7.731, 9.97, 8.843], [4.101, 8.893, 0.887], [2.635, 10.535, 6.077], [3.609, 3.009, 0.29], [0.225, 4.147, 2.607], [3.209, 3.709, 5.07], [0.103, 0.029, 7.944], [5.877, 3.303, 2.498], [10.814, 9.883, 0.524]], "Mg": [[9.148, 0.848, 2.651], [10.123, 8.247, 6.645], [4.676, 8.558, 3.88], [4.238, 8.377, 7.52], [8.192, 5.4, 2.332], [10.594, 9.785, 4.281], [2.605, 0.271, 10.476], [6.075, 5.861, 5.271], [9.568, 7.554, 9.703], [6.344, 0.619, 0.204], [1.182, 1.27, 2.629], [5.58, 1.914, 5.625]], "O": [[7.622, 8.011, 9.812], [8.09, 9.885, 2.745], [5.527, 2.3, 0.727], [6.34, 7.733, 4.53], [6.277, 4.686, 8.723], [7.438, 2.613, 5.939], [4.352, 4.64, 1.641], [7.813, 5.569, 6.272], [9.48, 4.684, 3.899], [0.575, 0.556, 10.017], [6.621, 0.169, 5.3], [7.368, 7.152, 1.88], [4.644, 10.497, 10.584], [9.635, 7.962, 4.62], [7.476, 1.938, 2.963], [4.549, 2.402, 3.945], [5.492, 6.88, 7.136], [9.178, 5.86, 8.894], [2.839, 6.984, 7.715], [3.991, 1.394, 6.69], [1.197, 1.454, 6.931], [9.93, 8.087, 0.728], [3.289, 4.473, 9.657], [4.12, 9.105, 5.658], [1.673, 5.539, 1.708], [2.887, 9.871, 8.218], [0.117, 6.354, 6.616], [0.973, 6.457, 9.888], [4.995, 4.19, 6.188], [1.435, 3.086, 3.981], [10.33, 3.542, 9.463], [9.794, 0.89, 4.603], [3.079, 5.773, 4.654], [4.303, 7.112, 10.476], [10.493, 2.274, 1.754], [2.063, 9.187, 0.196], [9.801, 5.181, 1.238], [5.788, 9.646, 7.988], [2.172, 4.296, 7.052], [2.665, 1.458, 1.377], [4.884, 10.17, 2.685], [6.738, 4.806, 3.618], [8.937, 0.417, 7.719], [0.025, 10.498, 2.435], [8.206, 8.481, 7.164], [7.186, 4.569, 0.604], [3.201, 1.782, 9.407], [2.114, 0.437, 4.18], [0.621, 9.642, 6.126], [10.648, 8.841, 8.694], [4.283, 7.442, 2.354], [6.498, 1.451, 9.173], [8.138, 10.541, 0.052]], "Zn": [[2.729, 5.918, 10.759], [8.386, 0.901, 5.961], [9.431, 6.044, 5.295], [1.963, 6.323, 6.076], [0.249, 6.622, 1.017], [10.726, 2.234, 10.685], [8.006, 8.125, 3.59], [0.572, 1.78, 5.172], [6.596, 0.119, 3.346], [7.973, 8.781, 0.953], [3.709, 0.842, 3.058], [8.085, 3.399, 4.329], [2.544, 2.545, 7.805], [7.029, 3.956, 7.133], [3.237, 5.881, 2.777], [6.482, 3.238, 10.002], [8.929, 4.653, 10.4]]}}, "structure_relaxed_by_dft": {"cubic_cell_side_angstrom": 10.789, "positions_angstrom": {"In": [[4.234, 5.283, 7.94], [4.717, 0.559, 8.493], [0.362, 5.062, 8.29], [1.799, 8.22, 9.052], [6.448, 9.014, 6.079], [7.33, 6.639, 8.099], [5.742, 6.195, 0.884], [7.727, 9.935, 8.814], [4.097, 8.869, 0.867], [2.627, 10.521, 6.06], [3.581, 3.007, 0.285], [0.222, 4.144, 2.608], [3.211, 3.682, 5.076], [0.114, 0.032, 7.93], [5.864, 3.301, 2.474], [10.772, 9.87, 0.528]], "Mg": [[9.124, 0.856, 2.644], [10.101, 8.224, 6.628], [4.65, 8.531, 3.861], [4.214, 8.373, 7.517], [8.169, 5.383, 2.329], [10.565, 9.754, 4.269], [2.601, 0.265, 10.435], [6.034, 5.842, 5.25], [9.538, 7.524, 9.693], [6.352, 0.618, 0.199], [1.173, 1.274, 2.628], [5.572, 1.866, 5.594]], "O": [[7.585, 7.976, 9.802], [8.068, 9.863, 2.722], [5.496, 2.278, 0.724], [6.313, 7.703, 4.503], [6.238, 4.698, 8.731], [7.401, 2.584, 5.934], [4.347, 4.64, 1.6], [7.766, 5.535, 6.26], [9.446, 4.668, 3.891], [0.59, 0.55, 9.985], [6.602, 0.135, 5.283], [7.347, 7.128, 1.87], [4.651, 10.471, 10.546], [9.618, 7.94, 4.6], [7.452, 1.934, 2.955], [4.548, 2.402, 3.932], [5.48, 6.895, 7.116], [9.16, 5.835, 8.871], [2.824, 6.97, 7.702], [3.982, 1.406, 6.664], [1.199, 1.458, 6.92], [9.899, 8.071, 0.736], [3.242, 4.463, 9.621], [4.096, 9.076, 5.642], [1.672, 5.527, 1.719], [2.865, 9.859, 8.208], [0.113, 6.343, 6.594], [0.964, 6.445, 9.869], [4.982, 4.191, 6.202], [1.44, 3.096, 3.975], [10.335, 3.526, 9.428], [9.775, 0.888, 4.582], [3.133, 5.76, 4.662], [4.307, 7.096, 10.398], [10.456, 2.271, 1.762], [2.058, 9.162, 0.207], [9.778, 5.166, 1.239], [5.776, 9.631, 7.972], [2.146, 4.287, 7.016], [2.64, 1.458, 1.364], [4.867, 10.138, 2.666], [6.709, 4.799, 3.607], [8.924, 0.404, 7.685], [0.031, 10.474, 2.438], [8.188, 8.44, 7.148], [7.177, 4.539, 0.618], [3.21, 1.778, 9.381], [2.112, 0.452, 4.167], [0.625, 9.612, 6.106], [10.602, 8.819, 8.675], [4.275, 7.421, 2.322], [6.509, 1.459, 9.144], [8.16, 10.525, 0.043]], "Zn": [[2.725, 5.91, 10.75], [8.366, 0.885, 5.933], [9.385, 6.02, 5.293], [1.961, 6.3, 6.049], [0.251, 6.61, 1.019], [10.717, 2.225, 10.665], [7.979, 8.103, 3.576], [0.575, 1.785, 5.162], [6.573, 0.12, 3.328], [7.943, 8.759, 0.95], [3.702, 0.845, 3.036], [8.049, 3.4, 4.346], [2.531, 2.554, 7.802], [6.952, 3.927, 7.122], [3.248, 5.856, 2.782], [6.469, 3.229, 9.991], [8.922, 4.615, 10.371]]}}, "run_times": ["r²SCAN response to a field in our DFT code, 4 runs (98 to 103 atoms): 26 to 28 s each on one H100."]}